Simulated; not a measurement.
{"formula": "Mo2NCl8", "space_group": "P2/c", "property": "altermagnetism and spin splitting", "method": {"name": "r²SCAN+U+rVV10 (U = 2.7 eV on Mo)", "program": "dft", "known_error": "Its classing of a given order agreed with a second analysis for all 137 antiferromagnets in our tests, so it is as sure as the calculated order and structure."}, "notes": ["The remaining notes are on the crystal's structure and ground state.", "A real form can lie above another if it is made at high pressure or temperature. DFT can also misrank two forms, as r²SCAN puts rutile above anatase, and hcp Co above bcc.", "r²SCAN+U+rVV10 can choose the wrong magnetic order, or give one to a crystal that really has none.", "A U can give moments to a compound with one d electron that really has none, as it does the metal SrVO₃, and VO₂, whose ions really pair."], "caution": "The crystal's structure or ground state is in some doubt; see the notes after the results.", "structure": {"cell": {"a": 10.021, "b": 6.267, "c": 17.819, "beta": 101.96}, "sites": [["Mo", "4g", 0.0598, 0.0486, 0.161], ["Mo", "4g", 0.3916, 0.176, 0.6245], ["N", "4g", 0.2018, 0.0567, 0.6416], ["Cl", "2e", 0, 0.7651, 0.25], ["Cl", "2f", 0.5, 0.0128, 0.25], ["Cl", "4g", 0.053, 0.3657, 0.1002], ["Cl", "4g", 0.1001, 0.1183, 0.9293], ["Cl", "4g", 0.1663, 0.1974, 0.2826], ["Cl", "4g", 0.2841, 0.3232, 0.5118], ["Cl", "4g", 0.3431, 0.4388, 0.7009], ["Cl", "4g", 0.4008, 0.3047, 0.8869], ["Cl", "4g", 0.4112, 0.1555, 0.0771]], "relaxed_in": "r²SCAN+U+rVV10 (U = 2.7 eV on Mo)", "starting_structure": "a measured one from the Crystallography Open Database"}, "values": {"is_altermagnet": false, "largest_spin_moment_within_a_sphere_μB": 0.65, "best_other_order_less_best_altermagnet_meV_per_magnetic_atom": -2.6}, "ground_state": {"method": "r²SCAN+U+rVV10", "program": "dft", "energy_above_hull_meV_per_atom": 199, "magnetic_order": "antiferromagnetic"}, "notes_on_the_results": {"notes": ["In the calculated order, spins are opposed in all of the Mo2–Mo2 pairs at 4.55 Å and in none at 5.77 Å. An element's sites are numbered as they come in the structure. The real crystal's pattern can be another.", "It isn't an altermagnet, since a translation takes one spin's atoms to the other's, which makes the two spins' bands the same at every k-point. Of the orders that were searched, the best altermagnet lies 2.6 meV per magnetic atom higher. That compares the best order of each sort on the structure and k-points of the search's rougher runs, and so leaves out what each gains by relaxing.", "The remaining notes are on the crystal's structure and ground state.", "The crystal's relaxation began in space group Pc with 44 atoms in the primitive cell, and ended within 0.03 Å of the higher symmetry of space group P2/c.", "Another structure of this formula, one built by analogy with a form of W₂NCl₈, in space group P-1, lies 11 meV per atom below the crystal.", "The gap in r²SCAN+U+rVV10 may be too narrow, but a U on Mo or W can also open a gap in a crystal that is really a metal."]}}